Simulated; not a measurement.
{"formula": "Cs6ZnCoO5", "space_group": "Cm", "property": "Bader charges", "method": {"name": "r²SCAN+U+rVV10 (U = 2.3 eV on Co), with Bader's analysis of the density", "program": "our DFT code", "known_error": "In our tests on over 100 crystals, our DFT code's and VASP's mean charges of an element differed by 0.01 e in the median, and by about 0.3 e at most, in perchlorates, where our DFT code's match a calculation with all the electrons."}, "notes": ["A Bader charge is not an oxidation state: in a salt it's usually smaller, and in an alloy it also counts how the atoms share the space.", "Our own script averages the atoms' charges, and gives any maximum of the density on a bond between two like atoms of a non-metal or metalloid to those atoms.", "The remaining notes are on the crystal's structure and ground state.", "In our tests on oxides, the gap in r²SCAN with a U missed measured ones by 0.5 eV on average, and was about as often too wide as too narrow.", "r²SCAN+U+rVV10 can choose the wrong magnetic order, or give one to a crystal that really has none."], "caution": "The crystal's structure or ground state is in some doubt; see the notes after the results.", "structure": {"cell": {"a": 7.383, "b": 12.22, "c": 7.201, "beta": 95.94}, "sites": [["Cs", "2a", 0, 0, 0], ["Cs", "2a", 0.2881, 0, 0.6196], ["Cs", "4b", 0.1429, 0.2609, 0.3209], ["Cs", "4b", 0.1392, 0.2897, 0.8155], ["Zn", "2a", 0.8292, 0, 0.5087], ["Co", "2a", 0.4331, 0, 0.1362], ["O", "2a", 0.5965, 0, 0.366], ["O", "4b", 0.3472, 0.1315, 0.0449], ["O", "4b", 0.4407, 0.3677, 0.5911]], "relaxed_in": "r²SCAN+U+rVV10 (U = 2.3 eV on Co)", "starting_structure": "a calculated one from the Open Quantum Materials Database"}, "values": {"mean_charges_e": {"Cs": 0.78, "Zn": 1.06, "Co": 1.04, "O": -1.35}, "mean_basin_volumes_Å3": {"Cs": 33.9, "Zn": 15.2, "Co": 16.7, "O": 17.6}}, "ground_state": {"method": "r²SCAN+U+rVV10", "program": "our DFT code", "energy_above_hull_meV_per_atom": 8, "magnetic_order": "ferromagnetic", "kind_of_order_is_decided_in_this_method": false}, "notes_on_the_results": {"notes": ["The remaining notes are on the crystal's structure and ground state.", "The magnetic order is undecided, since the lowest states are too close to rank with confidence. The spins lie 7.1 Å or more apart and hardly couple, so they would be paramagnetic at all but the lowest temperatures.", "The gap depends on the order: in r²SCAN+U+rVV10 and on the same k-points, another state, with opposed spins and no net moment, has a gap that is 0.08 eV wider."]}, "run_times": {"this_property": ["Our DFT code, r²SCAN+U+rVV10 single point with Bader charges (13 atoms, 128 k-points, spin-polarised): 80 s on 16 vCPUs (Intel Xeon)."]}}